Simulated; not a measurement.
{"formula": "Tb7NiI12", "space_group": "R-3", "property": "Bader charges", "method": {"name": "r²SCAN+rVV10, with Bader's analysis of the density", "program": "our DFT code", "known_error": "In our tests on ten compounds of lanthanides with 4f in the core, our DFT code's charge on the lanthanide was 0.03 to 0.08 e higher than VASP's, and no other element's differed by more."}, "notes": ["Sites are numbered by element in the order of the structure's list, and are given only where an element's atoms differ by 0.05 e or more.", "A Bader charge is not an oxidation state: in a salt it's usually smaller, and in an alloy it also counts how the atoms share the space.", "Our own script averages the atoms' charges, and gives any maximum of the density on a bond between two like atoms of a non-metal or metalloid to those atoms.", "The values leave out spin–orbit coupling.", "The remaining notes are on the crystal's structure and ground state.", "Tb is calculated as trivalent, with its 4f electrons held in the core, so their moment and levels are left out. Its PAW file is pslibrary's, regenerated with an added f projector that was set by agreement with VASP.", "The ground state leaves out spin–orbit coupling, which may narrow or close its gap.", "r²SCAN+rVV10 can choose the wrong magnetic order, or give one to a crystal that really has none."], "caution": "The crystal's structure or ground state is in some doubt; see the notes after the results.", "structure": {"cell": {"a": 15.399, "c": 10.468}, "sites": [["Tb", "3a", 0, 0, 0], ["Tb", "18f", 0.0435, 0.1563, 0.3552], ["Ni", "3b", 0, 0, 0.5], ["I", "18f", 0.0181, 0.5864, 0.1618], ["I", "18f", 0.0525, 0.1869, 0.8409]], "relaxed_in": "r²SCAN+rVV10", "starting_structure": "a calculated one from the Materials Project"}, "values": {"mean_charges_e": {"Tb": 1.59, "Ni": -2.71, "I": -0.7}, "charges_of_unlike_sites_e": {"Tb1": 1.68, "Tb2": 1.58}, "mean_basin_volumes_Å3": {"Tb": 19.0, "Ni": 30.7, "I": 45.9}}, "ground_state": {"method": "r²SCAN+rVV10", "program": "our DFT code", "energy_above_hull_meV_per_atom": 0, "magnetic_order_without_4f_moments": "antiferromagnetic", "kind_of_order_is_decided_in_this_method": false}, "notes_on_the_results": {"notes": ["The remaining notes are on the crystal's structure and ground state.", "The magnetic order is undecided, since the lowest states are too close to rank with confidence. The spins lie 9.6 Å or more apart and hardly couple, so they would be paramagnetic at all but the lowest temperatures.", "In r²SCAN+rVV10, a gap as narrow as this crystal's is often half the real one, or less."]}, "run_times": {"this_property": ["Our DFT code, r²SCAN+rVV10 single point with Bader charges (40 atoms, 80 k-points, spin-polarised): 3.8 min on 32 vCPUs (AMD EPYC)."]}}